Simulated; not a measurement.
{"formula": "Rb2OsBr2Cl4", "space_group": "Fmmm", "property": "a calculation that gave no result", "of": {"calculation": "magnetocrystalline anisotropy", "settings": {"functional": "r2SCAN", "self-consistent": false}}, "method": {"name": "magnetocrystalline anisotropy, for the crystal as relaxed in r²SCAN+rVV10", "program": "dft"}, "notes": ["The remaining notes are on the crystal's structure and ground state.", "Without a U, the gap in r²SCAN+rVV10 of a compound with moments on an open d shell can be several times too narrow.", "The magnetic orders were compared without spin–orbit coupling, which is strong on Os, and can change which is lowest.", "r²SCAN+rVV10 can choose the wrong magnetic order, or give one to a crystal that really has none."], "caution": "The crystal's structure or ground state is in some doubt; see the notes after the results.", "structure": {"cell": {"a": 9.634, "b": 10.153, "c": 10.307}, "sites": [["Rb", "8f", 0.25, 0.25, 0.25], ["Os", "4a", 0, 0, 0], ["Br", "8h", 0, 0.2466, 0], ["Cl", "8g", 0.2396, 0, 0], ["Cl", "8i", 0, 0, 0.2293]], "relaxed_in": "r²SCAN+rVV10", "starting_structure": "a calculated one from the Alexandria database"}, "ground_state": {"method": "r²SCAN+rVV10", "program": "dft", "energy_above_hull_meV_per_atom": 3, "magnetic_order": "antiferromagnetic"}, "notes_on_the_results": {"notes": ["The anisotropy is not settled, since the spins' response to spin–orbit coupling could not be solved in second variation. Self-consistent runs, which don't need that response, weren't made.", "The remaining notes are on the crystal's structure and ground state.", "The crystal's relaxation began in space group I4/mmm with 9 atoms in the primitive cell, and didn't keep that symmetry.", "By the formula's charges, its Os has four 5d electrons, and in an octahedron spin–orbit coupling usually leaves such an ion with no moment (J = 0). So the real crystal may well have no moments on Os, and no order of them. In our tests K₂OsBr₆ and Ba₂YIrO₆ kept their moments even with the coupling, though both are really non-magnetic (Warzanowski et al., doi:10.1103/PhysRevB.108.125120, 2023; and Hammerath et al., arXiv:1707.06027, 2017)."]}, "run_times": {"this_calculation": ["r²SCAN single point with force-theorem magnetic anisotropy, stopped by an error (18 atoms, 32 k-points, spin-polarised): 68 s on 16 vCPUs (Intel Xeon).", "r²SCAN single point (18 atoms, 32 k-points, spin-polarised): 94 s on 4 vCPUs (Intel Xeon).", "pymatgen, Ewald sums of magnetic dipoles: 2 s on 4 vCPUs (AMD EPYC).", "Together these used 25 vCPU-minutes."]}}